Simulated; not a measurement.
{"formula": "Y5InTe4", "space_group": "I4/m", "property": "orbital make-up of the electronic states", "method": {"name": "r²SCAN+rVV10, with Löwdin's projections of the states", "program": "our DFT code", "known_error": "In our tests on 61 crystals, our DFT code and VASP agreed within 0.05 eV on a centre and 1 point on a share nine times in ten, but another choice of orbitals often changes a share by 10 to 60% of itself, and typically moves a centre by 0.1 eV, or by 0.3 for an early metal's d and 0.7 for a metal's p."}, "notes": ["Our DFT code projects the states on free atoms' orbitals, made orthogonal by Löwdin's method, and our own script averages over energy, so counts and shares are approximate.", "A shell's centre is the mean energy of the middle 80% of its filled states, over all its element's atoms, and its marks are the means around their 10% and 90% points. Its count includes its share of the bonds, so a formally empty shell has one too.", "Energies are from the Fermi level, and states are counted down to −17 eV. A shell may have gaps between its marks, so its centre is a mean and needn't be a level. Weight in a distant band can pull a mark far out, and the centre too.", "Densities of states are of both spins, and are converged to about 5%, except beside narrow peaks and in dips. Those at the Fermi level are averaged over about 0.1 eV, so beside a steep edge they take in its tail.", "The rest of the states lies in shells that aren't named, such as most elements' outer s, or in no orbital, as between the atoms. Most metals' empty p shells aren't projected on, so their neighbours' counts and shares take in part of that weight.", "The d shell of Y is wide enough to take in part of the neighbours' states, so its weight in the filled states and at the Fermi level can be too high.", "These states are calculated without spin–orbit coupling, which would split In 5p and Te 5p."], "structure": {"cell": {"a": 9.756, "c": 6.146}, "sites": [["Y", "2a", 0, 0, 0], ["Y", "8h", 0.2099, 0.4021, 0], ["In", "2b", 0, 0, 0.5], ["Te", "8h", 0.0959, 0.6973, 0]], "relaxed_in": "r²SCAN+rVV10", "starting_structure": "a calculated one from the Alexandria database"}, "values": {"filled_shells": {"Y 4d": {"electrons_per_atom": 2.1, "centre_eV": -3.06, "lower_mark_eV": null, "upper_mark_eV": -0.5}, "In 5s": {"electrons_per_atom": 1.2, "centre_eV": -5.73, "lower_mark_eV": -6.4, "upper_mark_eV": -4.4}, "In 5p": {"electrons_per_atom": 2.7, "centre_eV": -1.43, "lower_mark_eV": -4.1, "upper_mark_eV": -0.8}, "Te 5s": {"electrons_per_atom": 1.6, "centre_eV": -12.77, "lower_mark_eV": -13.1, "upper_mark_eV": -12.4}, "Te 5p": {"electrons_per_atom": 4.5, "centre_eV": -4.43, "lower_mark_eV": -5.6, "upper_mark_eV": -3.5}}, "states_at_the_fermi_level_per_eV_per_atom": 0.37, "mean_states_per_eV_per_atom_in_ranges_from_the_fermi_level": {"−1.5 to 0 eV": 0.48, "−0.3 to 0 eV": 0.31, "0 to 0.3 eV": 0.44, "0 to 1.5 eV": 0.72}, "shares_at_the_fermi_level_percent": {"Y 4d": 79, "Te 5p": 7, "In 5p": 6, "the rest": 6}, "states_at_the_fermi_level_per_eV_per_atom_of_its_element": {"Y 4d": 0.58, "In 5s": 0.005, "In 5p": 0.23, "Te 5s": 0.004, "Te 5p": 0.066}}, "ground_state": {"method": "r²SCAN+rVV10", "program": "our DFT code", "energy_above_hull_meV_per_atom": 0, "magnetic_order": "none"}, "notes_on_the_results": {"notes": ["Part of Y 4d lies far down, among the s bands, which pull its lower mark down to −8.4 eV, so that isn't given as a value.", "Within 1.5 eV of the Fermi level the density of states, per eV and atom and averaged over about 0.1 eV, is highest (1.20) at the upper end of that range. Within 1.5 eV of the Fermi level it is lowest (0.21) at −0.55 eV."]}, "run_times": {"this_property": ["Our DFT code, r²SCAN+rVV10 single point with density of states (10 atoms, 7×7×7 k-mesh, 13×13×13 k-mesh for the density of states): 47 s on 16 vCPUs (AMD EPYC)."]}}